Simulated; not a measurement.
{"formula": "BaY2Te4", "space_group": "Pnma", "property": "point defect", "of": {"defect": "Zr on Y's site", "site": ["Y", "4c", 0.0815, 0.25, 0.9036]}, "method": {"name": "r²SCAN+rVV10 supercell at one k-point, searched from several starting structures in PBEsol, corrected for its size, and set against HSE06's band edges", "program": "VASP 6.6.1, with our DFT code for the band edges and the permittivity, and pydefect 0.10.1 for the correction"}, "notes": ["Charges from +1 to −1 were calculated, in a supercell of 84 atoms whose images lie 13.4 Å apart. There, at one mean-value k-point, away from Γ, VASP relaxed twelve defect structures with PBEsol, and then, with r²SCAN+rVV10, the best at each charge that the defect held. A relaxation stops, often at its first step in the second functional, once it is predicted to gain under 4 meV more in the first or 8 meV in the second, and that gain is counted. One that runs out of steps may have up to 50 meV left. The size correction (after Kumagai and Oba) uses a static permittivity of 14.2 to 15.8 by axis. Of two sites it is on the one that is lowest at a charge of +1, by 0.11 eV in PBEsol. Its other charges were started only there, and on another site its levels may differ.", "Where Zr has a partly filled d or f shell, its levels are less sure, since r²SCAN misplaces such a shell.", "Only the nearest neighbours are listed, so longer bonds may be left out.", "The remaining notes are on the crystal's structure and ground state.", "Without spin–orbit coupling, a narrow gap in r²SCAN+rVV10 of a compound of Sb, Te, Hg or Tl can be too wide as well as too narrow.", "With spin–orbit coupling a gap in r²SCAN+rVV10 is usually too narrow, so it needn't be nearer the real one than the gap without."], "caution": "The crystal's structure or ground state is in some doubt; see the notes after the results.", "structure": {"cell": {"a": 13.708, "b": 4.458, "c": 16.193}, "sites": [["Ba", "4c", 0.2385, 0.25, 0.1695], ["Y", "4c", 0.059, 0.25, 0.3906], ["Y", "4c", 0.0815, 0.25, 0.9036], ["Te", "4c", 0.0914, 0.25, 0.5765], ["Te", "4c", 0.2956, 0.25, 0.8387], ["Te", "4c", 0.3723, 0.25, 0.5292], ["Te", "4c", 0.4726, 0.25, 0.284]], "relaxed_in": "r²SCAN+rVV10", "starting_structure": "a measured one from the Crystallography Open Database"}, "values": {"host_band_gap_eV": 1.41, "stable_charges": [1, 0], "further_charges_may_be_stable": true, "transition_levels": [{"charges": "+1/0", "above_valence_band_eV": 1.1, "below_conduction_band_eV": 0.31, "kind": "electron localised at the defect"}], "formation_energy_with_fermi_level_at_valence_band_top_eV": {"+1": -0.67, "0": 0.43, "-1": 2.14}, "formation_energy_with_fermi_level_in_mid_gap_eV": 0.04, "growth_for_these_energies": {"favours_the_defect": "most", "chemical_potentials_from_elements_at_0_K_eV": {"Zr": -1.05, "Y": -2.71}, "in_equilibrium_with": ["solid BaTe from the Materials Project", "solid Zr₅Te₈ (structure by analogy)", "solid ZrTe from the Materials Project"]}, "unpaired_electrons": {"+1": 0, "0": 1}, "capture_of_a_carrier": {"charge_before": 0, "captures": "hole", "zero_phonon_line_eV": 1.1, "relaxation_energy_eV": 0.18, "mean_phonon_energy_meV": 18, "huang_rhys_factor": 9.8, "classical_barrier_to_nonradiative_capture_eV": 1.2, "emission_peak_if_radiative_eV": 0.92, "emission_width_at_300_K_eV": 0.23}}, "ground_state": {"method": "r²SCAN+rVV10", "program": "our DFT code", "energy_above_hull_meV_per_atom": 0, "magnetic_order": "none"}, "notes_on_the_results": {"notes": ["Aligned by the mean electrostatic potential, HSE06's valence-band top lies 0.22 eV below r²SCAN+rVV10's, and its conduction-band bottom 0.11 eV above r²SCAN+rVV10's, whose gap is 1.08 eV with the supercell's settings. These values leave out spin–orbit coupling, which narrows the ground state's gap by 0.20 eV. Unless it is said below, a deep level stays put while those edges move, so its depth changes by that edge's shift.", "At the level (+1/0) the electron is localised on a single Zr (one with 6 Te neighbours). Its energy is taken from the orbital that it fills, in the distorted cell with that orbital empty, since r²SCAN would spread it out, and moves with the conduction-band bottom from r²SCAN to HSE06. It isn't known whether the defect can turn negative, since no starting structure put a second electron into the first one's distortion.", "At a charge of +1, it has 6 Te at 2.89 to 3.01 Å, where Y had 6 Te at 3.04 to 3.12 Å. At a charge of 0 the defect has the localised electron. 63% of its orbital is on one Zr. The Zr's 6 bonds to Te, of 2.89 to 3.01 Å, lengthen by between 0.01 and 0.06 Å.", "At a charge of 0 the defect can capture a hole from the valence-band top, which frees 1.10 eV. The atoms then move, by 2.0 amu^½ Å in mass-weighted distance, and give 0.18 eV to phonons, so the emission peaks at 0.92 eV. Of that relaxation, 0.09 eV is the correction for the cell's size, mostly for the ions' polarisation beyond it. The motion and its forces are only those within the cell. By the forces that set off that motion, the phonons' mean energy is 18 meV, and so the Huang–Rhys factor is 9.8. That makes the band 0.13 eV wide at half its height in the cold, and 0.23 eV at 300 K. The two states' parabolas cross 1.2 eV up, which is the classical barrier to capture without light. Any error in HSE06's gap passes into these energies. Stiff modes rule the phonons' mean energy, so the Huang–Rhys factor is a lower bound. In our tests in GaN, this method's emission peaks were 0.15 to 0.9 eV too low.", "With the Fermi level less than 0.67 eV above the valence-band top its energy is below zero, so it would form until it had pushed the Fermi level back.", "The remaining notes are on the crystal's structure and ground state.", "The ground state's band edges weren't searched for again with spin–orbit coupling, so its gap with that may be too wide."], "on_the_method": {"known_error": "Twenty donors' levels were 0.15 eV from measured ones on average, but the seven deeper than 0.1 eV were 0.4 off and the worst 1.4; formation energies were 0.5 eV off for Schottky and Frenkel pairs, nearly all in halides, and a like calculation of neutral oxygen vacancies was 0.8 eV off."}}, "run_times": {"this_property": ["Our DFT code, r²SCAN single point (28 atoms, 12 k-points): 37 s on 4 vCPUs (AMD EPYC).", "Our DFT code, r²SCAN single point (28 atoms, 60 k-points): 29 s on 16 vCPUs (AMD EPYC).", "Our DFT code, r²SCAN single point with band energies, 2 runs (28 atoms, 12 k-points): 16 s (bands at 7 k-points) and 62 s (bands at 76 k-points) on 16 vCPUs (AMD EPYC).", "Our DFT code, HSE06 single point with band energies (28 atoms, 6 k-points, bands at 2 k-points): 6.2 min on 32 vCPUs (Intel Xeon).", "Our DFT code, r²SCAN single point with band energies (28 atoms, 24 k-points, bands at 4 k-points): 62 s on 4 vCPUs (Intel Xeon Platinum 8259CL).", "Our DFT code, r²SCAN DFPT Γ-point phonons, permittivity and Born charges with their ground state (28 atoms, 24 k-points, further k-points of its own for the field's response): 13 s on one H100 GPU.", "pydefect, finite-size charge corrections, 19 runs: 2 to 6 s each on 4 vCPUs (AMD EPYC), summing to 67 s.", "Its runs, timed or not, include those on the perfect crystal, and any on an element, but not those behind its hull of competing phases."]}}